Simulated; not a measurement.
{"formula": "CuCdGaS3", "space_group": "Cm", "property": "point defect", "of": {"defect": "Mg on Cu's site"}, "method": {"name": "HSE06 supercell at one k-point, with the atoms held where r²SCAN left them after a search in PBEsol, and corrected for its size", "program": "VASP 6.6.1, with our DFT code for the band gap and the permittivities, and pydefect 0.10.1 for the correction", "known_error": "Twenty donors' levels were 0.13 eV from measured ones on average, but the eight deeper than 0.1 eV were 0.3 off and the worst 1.2."}, "notes": ["Charges from +1 to −1 were calculated, in a supercell of 48 atoms whose images lie 9.5 Å apart. There, at one mean-value k-point, away from Γ, VASP relaxed eleven defect structures with PBEsol, and then, with r²SCAN, the best at each charge that the defect held. A relaxation stops, often at its first step in the second functional, once it is predicted to gain under 4 meV more in the first or 8 meV in the second, and that gain is counted. One that runs out of steps may have up to 50 meV left. The size correction (after Kumagai and Oba) uses a static permittivity of 9.8 to 11.1 by axis.", "Only the nearest neighbours are listed, so longer bonds may be left out.", "A shallow level's depth isn't the hybrid's own, since the model takes its mass and permittivity from the study in r²SCAN.", "The remaining notes are on the crystal's structure and ground state.", "r²SCAN puts Cu's and Ag's filled d levels too high, so such a compound's gap is typically 0.6 to 1.1 eV too narrow, and can close."], "caution": "Some of these results are doubtful; see the notes after them.", "values": {"host_band_gap_eV": 1.42, "stable_charges": [1, 0], "transition_levels": [{"charges": "+1/0", "above_valence_band_eV": 1.39, "below_conduction_band_eV": 0.02, "kind": "shallow donor"}]}, "structure": {"cell": {"a": 12.859, "b": 3.847, "c": 5.548, "beta": 115.39}, "sites": [["Cu", "2a", 0, 0, 0], ["Cd", "2a", 0.3315, 0, 0.3166], ["Ga", "2a", 0.6579, 0, 0.6318], ["S", "2a", 0.1497, 0, 0.87], ["S", "2a", 0.5075, 0, 0.2279], ["S", "2a", 0.8307, 0, 0.6121]], "relaxed_in": "r²SCAN", "starting_structure": "a calculated one, made by putting other elements into a structure from the Materials Project or the Crystallography Open Database and relaxing it with the learned potential PET-OMat"}, "ground_state": {"method": "r²SCAN", "program": "our DFT code", "energy_above_hull_meV_per_atom": 28, "magnetic_order": "none"}, "notes_on_the_results": {"notes": ["VASP then ran HSE06 on two of the defect's structures and on the perfect cell, with the atoms held. Those are the states that were stable in r²SCAN or might become so, and the hybrid hasn't tested any other charge. The valence-band top is the perfect cell's highest level, moved by r²SCAN's step from its k-point to the true top, and the gap of 1.4 eV is HSE06's by our DFT code.", "As the Fermi level rises through the gap, the defect's charge goes from +1 to 0. (+1/0) is shallow: no deeper state of its electron was found, and a hydrogen-like model with a calculated band mass of 0.16 free-electron masses binds it by roughly 0.021 eV. No negative state was found to be stable in the gap.", "Counting from the valence-band top, the study from r²SCAN's energies, in the same gap, has (+1/0) shallow, about 0.021 eV from the conduction-band bottom by a hydrogen-like model.", "At a charge of +1, it has 4 S at 2.40 to 2.44 Å, where Cu had 4 S at 2.28 to 2.33 Å.", "In HSE06 some of the charge is in a band at a charge of 0, so that state is left out.", "At a charge of −1 the extra electrons spread widely from each of the search's usual starting structures that settled in PBEsol, whose conduction band lies too low. So four distorted starting structures were relaxed again at a k-point where that band lies 0.20 eV higher. The lowest structure that kept those electrons localised was relaxed in r²SCAN at the usual k-point, and kept them there too.", "These further numbers aren't settled. A state at a charge of 0 isn't counted, since some of the charge is in a band. If it is counted, then by HSE06's own states, at +1 and 0, (+1/0) lies 0.93 eV inside the conduction band. The energy of so spread an electron depends on the cell. At its one k-point, the perfect crystal's lowest empty level lies 1.25 eV above the conduction-band bottom, and the electron gains up to 0.13 eV by exchange with itself."]}, "run_times": {"this_property": ["Our DFT code, r²SCAN single point (6 atoms, 64 k-points): 9 s on 4 vCPUs (AMD EPYC).", "Our DFT code, HSE06 single point with band energies (6 atoms, 135 k-points, bands at 1 k-point): 70 s on 16 vCPUs (AMD EPYC).", "Our DFT code, r²SCAN single point with band energies (6 atoms, 144 k-points, bands at 4 k-points): 10 s on 4 vCPUs (AMD EPYC).", "Our DFT code, r²SCAN DFPT Γ-point phonons, permittivity and Born charges with their ground state (6 atoms, 320 k-points, further k-points of its own for the field's response): 63 s on 16 vCPUs (AMD EPYC).", "pydefect, finite-size charge corrections, 14 runs: 2 to 3 s each on 4 vCPUs, summing to 32 s.", "Its runs, timed or not, include those on the perfect crystal, and the semilocal search for the defect's structures."]}}